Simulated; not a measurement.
{"material": "amorphous SiO₂/largely crystalline HfO₂ with an oxide layer of 75% Sc and 25% Bi", "family": "dipole layers between amorphous silica and largely crystalline hafnia", "design": {"dopant": "Bi", "codopant": "Sc", "share": 75}, "added_cations_1e14_per_cm2": {"Bi": 1.81, "Sc": 5.44}, "method": "Learned potentials made this structure. NEP89 quenched the two films, and PET-MAD relaxed them, and then, with every mass set to 25 u, melted the middle of the stack at 5000 K, held it at 3200 K for 4.5 ps, cooled it to 1400 K in 9 ps and then to 100 K, and relaxed it. r²SCAN at 500 eV (PAW, Γ point, dipole correction) then relaxed it for up to 12 steps, towards 0.12 eV/Å. Atoms tagged 0 stayed where the potentials put them, and those tagged 2 moved as one body. The undoped stacks' and crystalline oxides' values were calculated beforehand in the DFT code, with the same PAW files. A threshold shift is the vacuum step of a blank, which is the same stack with a layer of HfO₂, less this stack's.", "check_against_measurements": "This method missed its check: for six elements, differences between mean shifts were 0.32 V off, where 0.25 was allowed and predicting no change gives 0.44. That supports a large change's direction, and not its size. The other quantities are unchecked. No measured shift was compared for Bi. Measured with Sc alone, in other stacks: −0.05 V for a whole film of its oxide, with fixed charge taken out (Adachi et al., ECS Transactions 11(4), 157, 2007).", "limits": "There is no silicon channel, gate metal or fixed charge, and the layer was put at the interface by hand. The potentials have no explicit long-range electrostatics. PET-MAD's energies favour large dipoles more than r²SCAN's do, so it probably exaggerates differences between layers. The slab's free faces can set its gap. The melt's height is fixed by an assumed volume for each oxide, which the added thickness mostly repeats.", "note": "This is one small glass. Its step scatters from glass to glass by 0.6 to 1.2 V, depending on the layer, so only the mean of many is a prediction. A state's shares are as the DFT code divides it among the atoms, and another division would give other shares.", "zero_of_the_shifts": "The blank only adds HfO₂ to HfO₂, which should shift nothing, yet its vacuum step lies 0.26 ± 0.05 V from that of the stack with no layer, for an unknown cause. So the zero of these shifts is unsure by about that much, and those from the blank were mostly more negative than the measured ones.", "threshold_shift_of_all_cells_V": {"mean": -0.292, "standard_error": 0.066, "cells": 126, "mean_from_the_stack_with_no_layer": -0.022}, "r2SCAN": {"vacuum_step_hafnia_less_silica_eV": -1.504, "slab_gap_eV": 4.507, "highest_filled_state_shares": {"Si": 0.0, "O": 0.92, "Hf": 0.04, "Sc": 0.02, "Bi": 0.02}, "lowest_empty_state_shares": {"Si": 0.0, "O": 0.4, "Hf": 0.59, "Sc": 0.01, "Bi": 0.0}, "threshold_shift_V": 0.131, "largest_force_left_eV_per_angstrom": 0.084, "dopants": {"Bi": {"effective_coordination_number": 2.99, "oxygen_bond_angstrom": 2.108, "share_of_its_oxygens_on_Si": 0.4, "share_of_its_oxygens_on_Hf": 0.2}, "Sc": {"effective_coordination_number": 4.97, "oxygen_bond_angstrom": 2.07, "share_of_its_oxygens_on_Si": 0.41, "share_of_its_oxygens_on_Hf": 0.7}}, "Si_O_Si_bridges": 40, "oxygens_on_one_Si": 16, "O_O_bonds": 0}, "structure_from_the_learned_potentials": {"cell_angstrom": [10.5, 10.5, 29.0], "elements": "Si Si Si O Si O Si O O O O Si Si Si Si O O Si O Si Si O O Si O Si O O Si O O Si O Si O Si Si O Si Si Si O O O O O O O O Si O O O O Si O O O O O O O O O O O O O O O O O O Hf Hf O O O O O O O O O Hf O O O O O O O O Hf O O O Hf O Hf O O Hf O Hf Hf Hf O O O Hf O O Hf Hf O O Hf O O Hf Hf O O O Hf Hf O O Hf Hf O Hf O O O O Hf Hf O O Hf O O Sc O Sc Sc Sc O O O O O Bi O O O O O Bi Sc Sc O", "tags": "10111100011101110101110110100110100001000111000001010100100100000101011121111211211122212221211122121122112222222211222211212111121121211212122111111111111111111111", "positions_angstrom": [[4.471, 6.99, 10.67], [4.583, 10.281, 6.214], [5.722, 4.896, 12.245], [2.91, 10.251, 12.377], [8.646, 7.927, 16.42], [8.317, 4.068, 10.177], [7.96, 3.932, 8.599], [3.571, 0.845, 5.456], [2.392, 4.998, 7.718], [0.819, 0.792, 11.326], [5.792, 6.859, 9.752], [9.307, 9.896, 14.4], [2.43, 1.911, 5.972], [4.119, 9.129, 12.696], [4.865, 2.483, 10.681], [2.921, 0.443, 9.756], [4.439, 0.126, 7.816], [2.45, 0.857, 11.237], [9.932, 1.533, 7.472], [8.611, 5.267, 11.257], [9.888, 0.006, 10.953], [5.402, 3.955, 10.976], [4.771, 2.489, 8.994], [2.576, 1.192, 16.21], [7.254, 5.401, 12.161], [3.667, 1.329, 8.618], [3.192, 6.488, 9.814], [2.744, 3.464, 5.544], [8.448, 7.494, 6.77], [9.67, 9.041, 15.802], [9.224, 2.762, 17.673], [3.612, 7.319, 6.501], [1.645, 3.456, 13.511], [7.721, 10.218, 6.032], [0.664, 5.128, 5.852], [2.115, 6.365, 8.549], [6.062, 6.389, 8.239], [3.354, 8.126, 13.708], [2.249, 4.91, 6.093], [8.604, 1.15, 8.326], [9.87, 1.815, 5.868], [3.333, 2.249, 11.372], [10.187, 8.98, 10.358], [8.871, 6.677, 10.451], [9.361, 3.34, 5.531], [0.924, 1.578, 5.403], [7.606, 2.42, 8.141], [9.434, 7.773, 8.048], [8.337, 8.736, 5.73], [9.92, 7.554, 9.574], [4.711, 6.505, 7.379], [5.846, 1.355, 11.241], [7.852, 10.403, 7.645], [7.711, 9.595, 14.238], [9.651, 4.77, 6.274], [9.295, 4.494, 7.847], [0.738, 6.597, 9.373], [6.132, 10.405, 5.687], [3.072, 6.178, 5.444], [9.857, 4.908, 12.198], [4.128, 8.732, 5.914], [7.008, 7.414, 7.464], [8.808, 6.131, 5.94], [6.715, 4.896, 8.229], [2.352, 7.602, 7.51], [4.434, 8.514, 11.234], [8.712, 0.802, 5.289], [4.809, 8.781, 16.234], [2.51, 1.845, 7.6], [9.152, 0.842, 9.775], [1.046, 6.097, 14.649], [8.797, 0.2, 12.126], [8.665, 1.702, 23.638], [0.925, 8.784, 17.652], [8.725, 10.394, 19.618], [9.541, 7.594, 17.788], [7.385, 1.43, 19.584], [8.635, 3.453, 21.683], [1.516, 2.448, 16.508], [4.229, 5.302, 16.02], [0.98, 8.688, 23.711], [2.057, 8.857, 19.357], [6.722, 3.766, 18.972], [4.499, 5.227, 19.973], [4.789, 5.19, 22.168], [8.668, 8.694, 23.647], [8.632, 10.441, 21.691], [1.83, 6.936, 17.706], [5.909, 3.444, 21.871], [3.419, 1.695, 23.65], [8.638, 6.952, 21.682], [4.588, 1.74, 20.07], [0.665, 6.947, 21.882], [3.156, 3.51, 19.637], [1.953, 5.052, 19.58], [9.314, 5.212, 19.859], [3.42, 8.685, 23.638], [7.379, 6.943, 23.264], [2.082, 1.781, 19.509], [10.045, 5.198, 22.169], [1.889, 0.669, 14.826], [4.529, 8.66, 20.019], [7.373, 3.448, 23.264], [3.386, 6.924, 21.69], [8.536, 7.096, 19.568], [3.335, 10.49, 19.517], [10.045, 8.693, 22.181], [3.379, 10.447, 21.693], [3.38, 3.435, 21.684], [3.418, 5.181, 23.644], [10.045, 1.696, 22.176], [0.978, 1.696, 23.706], [0.975, 5.196, 23.702], [7.376, 10.445, 23.272], [5.71, 8.476, 18.259], [1.881, 8.636, 15.924], [0.657, 3.446, 21.885], [2.13, 10.442, 23.281], [6.229, 8.691, 23.695], [0.658, 10.443, 21.898], [5.834, 1.888, 18.396], [2.929, 6.822, 19.5], [6.224, 5.194, 23.693], [9.462, 0.979, 14.863], [8.665, 5.202, 23.635], [8.07, 2.358, 15.813], [4.848, 3.571, 15.399], [4.329, 3.345, 17.967], [9.887, 1.741, 20.055], [2.128, 6.938, 23.275], [6.151, 10.104, 15.475], [6.872, 6.63, 18.519], [4.788, 1.695, 22.174], [9.811, 8.649, 20.133], [6.226, 1.701, 23.697], [10.111, 10.404, 18.125], [4.332, 6.961, 18.02], [4.796, 8.689, 22.171], [8.538, 3.318, 19.534], [5.904, 10.445, 21.887], [7.239, 8.684, 16.691], [2.129, 3.442, 23.273], [5.911, 6.94, 21.873], [7.348, 8.949, 19.426], [3.366, 7.222, 16.121], [10.43, 9.301, 13.421], [1.734, 9.299, 14.097], [6.929, 0.587, 12.666], [0.573, 2.328, 14.593], [4.108, 1.632, 15.872], [4.674, 6.125, 12.033], [4.95, 10.484, 18.278], [6.736, 1.587, 14.418], [9.528, 3.615, 15.072], [1.354, 5.313, 12.717], [5.351, 4.117, 13.598], [6.963, 0.918, 16.879], [6.55, 3.63, 16.355], [5.334, 9.891, 13.449], [8.624, 6.531, 15.624], [10.314, 5.329, 16.153], [0.501, 1.666, 18.245], [5.499, 5.151, 18.108], [2.276, 0.212, 17.504]]}, "structure_after_r2SCAN": {"cell_angstrom": [10.5, 10.5, 29.0], "elements": "Si Si Si O Si O Si O O O O Si Si Si Si O O Si O Si Si O O Si O Si O O Si O O Si O Si O Si Si O Si Si Si O O O O O O O O Si O O O O Si O O O O O O O O O O O O O O O O O O Hf Hf O O O O O O O O O Hf O O O O O O O O Hf O O O Hf O Hf O O Hf O Hf Hf Hf O O O Hf O O Hf Hf O O Hf O O Hf Hf O O O Hf Hf O O Hf Hf O Hf O O O O Hf Hf O O Hf O O Sc O Sc Sc Sc O O O O O Bi O O O O O Bi Sc Sc O", "tags": "10111100011101110101110110100110100001000111000001010100100100000101011121111211211122212221211122121122112222222211222211212111121121211212122111111111111111111111", "positions_angstrom": [[4.469, 6.958, 10.659], [4.583, 10.281, 6.214], [5.725, 4.874, 12.238], [2.902, 10.228, 12.337], [8.608, 7.872, 16.314], [8.323, 4.077, 10.175], [7.96, 3.932, 8.599], [3.571, 0.845, 5.456], [2.392, 4.998, 7.718], [0.823, 0.808, 11.331], [5.795, 6.843, 9.754], [9.273, 9.852, 14.294], [2.43, 1.911, 5.972], [4.093, 9.099, 12.652], [4.879, 2.464, 10.671], [2.908, 0.448, 9.747], [4.439, 0.126, 7.816], [2.455, 0.864, 11.231], [9.932, 1.533, 7.472], [8.605, 5.283, 11.249], [9.9, 0.012, 10.945], [5.44, 3.925, 10.968], [4.771, 2.489, 8.994], [2.51, 1.162, 16.109], [7.25, 5.409, 12.159], [3.667, 1.329, 8.618], [3.189, 6.458, 9.81], [2.744, 3.464, 5.544], [8.448, 7.494, 6.77], [9.631, 8.99, 15.701], [9.16, 2.753, 17.578], [3.612, 7.319, 6.501], [1.612, 3.427, 13.407], [7.721, 10.218, 6.032], [0.664, 5.128, 5.852], [2.115, 6.365, 8.549], [6.062, 6.389, 8.239], [3.322, 8.087, 13.647], [2.249, 4.91, 6.093], [8.604, 1.15, 8.326], [9.87, 1.815, 5.868], [3.356, 2.24, 11.377], [10.191, 8.99, 10.342], [8.859, 6.69, 10.439], [9.361, 3.34, 5.531], [0.924, 1.578, 5.403], [7.606, 2.42, 8.141], [9.434, 7.773, 8.048], [8.337, 8.736, 5.73], [9.919, 7.559, 9.57], [4.711, 6.505, 7.379], [5.844, 1.307, 11.188], [7.852, 10.403, 7.645], [7.681, 9.54, 14.144], [9.651, 4.77, 6.274], [9.295, 4.494, 7.847], [0.74, 6.605, 9.377], [6.132, 10.405, 5.687], [3.072, 6.178, 5.444], [9.85, 4.941, 12.196], [4.128, 8.732, 5.914], [7.008, 7.414, 7.464], [8.808, 6.131, 5.94], [6.715, 4.896, 8.229], [2.352, 7.602, 7.51], [4.421, 8.488, 11.196], [8.712, 0.802, 5.289], [4.765, 8.756, 16.159], [2.51, 1.845, 7.6], [9.147, 0.842, 9.776], [1.094, 6.035, 14.625], [8.826, 0.223, 12.131], [8.575, 1.689, 23.533], [0.856, 8.76, 17.554], [8.656, 10.374, 19.509], [9.481, 7.555, 17.697], [7.317, 1.419, 19.495], [8.545, 3.44, 21.578], [1.461, 2.428, 16.388], [4.203, 5.295, 15.946], [0.89, 8.675, 23.606], [1.993, 8.844, 19.261], [6.651, 3.744, 18.882], [4.435, 5.202, 19.871], [4.699, 5.177, 22.063], [8.578, 8.682, 23.542], [8.542, 10.428, 21.586], [1.755, 6.911, 17.619], [5.819, 3.431, 21.766], [3.329, 1.682, 23.545], [8.548, 6.939, 21.577], [4.518, 1.737, 19.961], [0.575, 6.934, 21.777], [3.099, 3.497, 19.525], [1.896, 5.033, 19.487], [9.245, 5.195, 19.765], [3.33, 8.672, 23.533], [7.289, 6.93, 23.159], [2.013, 1.775, 19.399], [9.955, 5.186, 22.064], [1.831, 0.631, 14.726], [4.459, 8.629, 19.92], [7.283, 3.435, 23.159], [3.296, 6.911, 21.585], [8.468, 7.078, 19.468], [3.252, 10.485, 19.408], [9.955, 8.68, 22.076], [3.289, 10.434, 21.588], [3.29, 3.422, 21.579], [3.328, 5.168, 23.539], [9.955, 1.683, 22.071], [0.888, 1.683, 23.601], [0.885, 5.183, 23.597], [7.286, 10.432, 23.167], [5.641, 8.447, 18.172], [1.847, 8.623, 15.85], [0.567, 3.433, 21.78], [2.04, 10.429, 23.176], [6.139, 8.678, 23.59], [0.568, 10.43, 21.793], [5.782, 1.859, 18.298], [2.863, 6.81, 19.403], [6.134, 5.182, 23.588], [9.427, 0.923, 14.799], [8.575, 5.19, 23.53], [8.032, 2.319, 15.724], [4.774, 3.54, 15.362], [4.266, 3.325, 17.836], [9.815, 1.721, 19.947], [2.038, 6.925, 23.17], [6.126, 10.054, 15.398], [6.804, 6.604, 18.433], [4.698, 1.682, 22.069], [9.737, 8.638, 20.026], [6.136, 1.688, 23.592], [10.043, 10.39, 18.016], [4.265, 6.936, 17.926], [4.706, 8.676, 22.066], [8.463, 3.304, 19.438], [5.814, 10.432, 21.782], [7.201, 8.623, 16.592], [2.039, 3.429, 23.168], [5.821, 6.927, 21.768], [7.285, 8.931, 19.315], [3.315, 7.195, 16.035], [10.396, 9.223, 13.332], [1.694, 9.251, 14.022], [6.918, 0.528, 12.609], [0.521, 2.28, 14.459], [4.047, 1.583, 15.784], [4.658, 6.086, 12.017], [4.876, 10.461, 18.195], [6.717, 1.528, 14.338], [9.506, 3.564, 14.984], [1.36, 5.306, 12.662], [5.348, 4.085, 13.579], [6.936, 0.87, 16.804], [6.494, 3.557, 16.284], [5.305, 9.855, 13.399], [8.61, 6.472, 15.526], [10.297, 5.271, 16.083], [0.426, 1.653, 18.131], [5.441, 5.134, 18.012], [2.196, 0.195, 17.405]]}, "run_times": ["melt and quench of 2 cells with the learned potential PET-MAD, 64 runs (164 atoms): 3,296 to 5,388 s each on 4 vCPUs (AMD EPYC).", "r²SCAN relaxation, 126 runs (164 atoms): 92 to 1,962 s each on 16 vCPUs (AMD EPYC, Intel Xeon).", "HSE06 single point, 4 runs (164 atoms): 405 to 858 s each on 16 vCPUs (AMD EPYC, Intel Xeon)."]}